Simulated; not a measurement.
{"formula": "Cu3NbTe4", "space_group": "P-43m", "property": "point defect", "of": {"defect": "Te vacancy"}, "method": {"name": "r²SCAN+rVV10 supercell at one k-point, searched from several starting structures in PBEsol, corrected for its size, and set against HSE06's band edges", "program": "VASP 6.6.1, with our DFT code for the band edges and the permittivity, and pydefect 0.10.1 for the correction", "known_error": "Seven anion vacancies' levels were 0.6 eV from measured ones on average; formation energies were 0.5 eV off for Schottky and Frenkel pairs, nearly all in halides, and a like calculation of neutral oxygen vacancies was 0.8 eV off."}, "notes": ["Charges from +2 to −2 were calculated, in a supercell of 48 atoms whose images lie 10.2 Å apart. There, at one mean-value k-point, away from Γ, VASP relaxed eleven defect structures with PBEsol, and then, with r²SCAN+rVV10, the best at each charge that the defect held. A relaxation stops, often at its first step in the second functional, once it is predicted to gain under 4 meV more in the first or 8 meV in the second, and that gain is counted. One that runs out of steps may have up to 50 meV left. The size correction (after Kumagai and Oba) uses a static permittivity of 9.8.", "The remaining notes are on the crystal's structure and ground state.", "r²SCAN+rVV10 puts Cu's and Ag's filled d levels too high, so such a compound's gap is typically 0.6 to 1.1 eV too narrow, and can close."], "caution": "Some of these results are doubtful; see the notes after them.", "values": {"host_band_gap_eV": 1.52, "stable_charges": [1, 0, -1], "transition_levels": [{"charges": "+1/0", "above_valence_band_eV": 0.71, "below_conduction_band_eV": 0.81}, {"charges": "0/-1", "above_valence_band_eV": 1.36, "below_conduction_band_eV": 0.16}], "formation_energy_with_fermi_level_at_valence_band_top_eV": {"+2": 2.92, "+1": 2.62, "0": 3.34, "-1": 4.69, "-2": 6.71}, "formation_energy_with_fermi_level_in_mid_gap_eV": 3.34, "growth_for_these_energies": {"favours_the_defect": "most", "chemical_potentials_from_elements_at_0_K_eV": {"Te": -0.49}, "in_equilibrium_with": ["elemental Cu", "solid NbTe₂ from the Materials Project"]}, "opposite_growth": {"chemical_potentials_from_elements_at_0_K_eV": {"Te": 0.0}, "in_equilibrium_with": ["elemental Te"], "adds_to_formation_energy_eV": 0.49}, "unpaired_electrons": {"+1": 1, "0": 0, "-1": 1}, "capture_of_a_carrier": {"charge_before": 1, "captures": "electron", "zero_phonon_line_eV": 0.81, "relaxation_energy_eV": 0.29, "mean_phonon_energy_meV": 10, "huang_rhys_factor": 30.5, "classical_barrier_to_nonradiative_capture_eV": 0.23, "emission_peak_if_radiative_eV": 0.52, "emission_width_at_300_K_eV": 0.29}}, "structure": {"cell": {"a": 5.906}, "sites": [["Cu", "3c", 0, 0.5, 0.5], ["Nb", "1b", 0.5, 0.5, 0.5], ["Te", "4e", 0.2408, 0.2408, 0.2408]], "relaxed_in": "r²SCAN+rVV10", "starting_structure": "a calculated one from the Materials Project"}, "ground_state": {"method": "r²SCAN+rVV10", "program": "our DFT code", "energy_above_hull_meV_per_atom": 0, "magnetic_order": "none"}, "notes_on_the_results": {"notes": ["Aligned by the mean electrostatic potential, HSE06's valence-band top lies 0.34 eV below r²SCAN+rVV10's, and its conduction-band bottom 0.11 eV above r²SCAN+rVV10's, whose gap is 1.07 eV with the supercell's settings. These values leave out spin–orbit coupling, which narrows the ground state's gap by 0.08 eV. Unless it is said below, a deep level stays put while those edges move, so its depth changes by that edge's shift.", "At a charge of +1, with one unpaired electron and 80% of the atoms' spin on one Nb, its 3 nearest Cu (at first 2.59 Å away) move about 0.35 Å outwards, and its nearest Nb (at first 2.65 Å away) moves about 0.05 Å outwards. At a charge of 0, its 3 nearest Cu (at first 2.59 Å away) move by up to 0.3 Å inwards, and its nearest Nb (at first 2.65 Å away) moves about 0.1 Å outwards. At a charge of −1, with one unpaired electron and 57% of the atoms' spin on one Nb, its 3 nearest Cu (at first 2.59 Å away) move by 0.1 to 0.6 Å inwards, and its nearest Nb (at first 2.65 Å away) moves about 0.05 Å outwards.", "At a charge of +1 the defect can capture an electron from the conduction-band bottom, which frees 0.81 eV. The atoms then move, by 7.7 amu^½ Å in mass-weighted distance, and give 0.29 eV to phonons, so the emission peaks at 0.52 eV. By the forces that set off that motion, the phonons' mean energy is 10 meV, and so the Huang–Rhys factor is 31. That makes the band 0.12 eV wide at half its height in the cold, and 0.29 eV at 300 K. The two states' parabolas cross 0.23 eV up, which is the classical barrier to capture without light. Any error in HSE06's gap passes into these energies. Stiff modes rule the phonons' mean energy, so the Huang–Rhys factor is a lower bound. In our tests in GaN, this method's emission peaks were 0.15 to 0.9 eV too low.", "At a charge of −2, where it isn't stable, the last carriers may be the band's own, which only so small a cell holds near the defect."]}, "run_times": {"this_property": ["Our DFT code, r²SCAN single point, 2 runs (8 atoms): 13 s (256 k-points) and 15 s (54 k-points) on 4 vCPUs.", "Our DFT code, r²SCAN single point with band energies, 3 runs (8 atoms): from 7 s (54 k-points, bands at 19 k-points) to 11 s (5×5×5 k-mesh, bands at 4 k-points) on 4 vCPUs (Intel Xeon), summing to 26 s.", "Our DFT code, HSE06 single point with band energies (8 atoms, 5×5×5 k-mesh, bands at 5 k-points): 77 s on 16 vCPUs (AMD EPYC).", "Our DFT code, r²SCAN DFPT Γ-point phonons, permittivity and Born charges with their ground state (8 atoms, 5×5×5 k-mesh, further k-points of its own for the field's response): 90 s on 16 vCPUs (AMD EPYC).", "pydefect, finite-size charge corrections, 14 runs: 1 to 3 s each on 4 vCPUs (AMD EPYC), summing to 29 s.", "Its runs, timed or not, include those on the perfect crystal, and any on an element, but not those behind its hull of competing phases."]}}